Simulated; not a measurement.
{"formula": "CsBi2", "space_group": "Fd-3m", "property": "sound speeds, the Debye temperature, and rough estimates of the thermal conductivity", "method": {"name": "Christoffel's equation for sound, starting from the crystal as relaxed in vdW-DF-cx", "program": "VASP 6.6.1", "run_in": "vdW-DF-cx", "by_quantity": ["Debye temperature, longitudinal speed of sound, transverse speed of sound: vdW-DF-cx, from the elastic constants"], "in_general": "The elastic constants, from strained cells in the ground state's own method, give the speeds and the Debye temperature. Cahill's model gives the conductivity of a glass, and Slack's formula a rough one for the crystal, with no scattering calculated and the anharmonicity guessed from Poisson's ratio. In our test on 51 measured crystals, with r²SCAN's elastic constants, Slack's was typically off by a factor of 2.6, either way. The ground state's own program gives the stresses. Our own scripts fit the elastic constants to them, and apply the published formulas."}, "values": {"longitudinal_sound_speed_of_a_polycrystal_in_km/s": 2.45, "shear_sound_speed_of_a_polycrystal_in_km/s": 1.24, "Debye_mean_of_the_sound_speeds_in_km/s": 1.39, "highest_sound_speed_in_any_direction_in_km/s": 2.53, "lowest_sound_speed_in_any_direction_in_km/s": 1.17, "acoustic_impedance_of_a_polycrystal_in_MRayl": 20.2, "Debye_temperature_from_the_elastic_constants_in_K": 124, "least_lattice_thermal_conductivity_at_300_K_by_Cahill's_model_in_W/(m_K)": 0.24, "lattice_thermal_conductivity_at_300_K_by_Slack's_formula_in_W/(m_K)": null}, "structure": {"origin_choice": 2, "cell": {"a": 9.621}, "sites": [["Cs", "8a", 0.125, 0.125, 0.125], ["Bi", "16d", 0.5, 0.5, 0.5]], "relaxed_in": "vdW-DF-cx", "starting_structure": "a calculated one from the Materials Project"}, "notes_on_the_results": {"notes": ["Sound, from the elastic constants by VASP's vdW-DF-cx: in a polycrystal 2.45 km/s lengthwise and 1.24 in shear, from a bulk modulus of 32.5 GPa, a shear modulus of 12.7 GPa and a density of 8.22 g/cm³. Its acoustic impedance is 20.2 MRayl.", "The three waves' speeds in km/s are 2.53, 1.17 and 1.17 along a. Over all directions they range from 1.17 to 2.53.", "Debye temperature: 124 K, from a mean speed of 1.39 km/s, which is over the single crystal's directions and weights the slowest waves most.", "Cahill's model gives 0.24 W/(m K) at 300 K for the conductivity that its lattice would have as a glass, which is roughly the least that it could have.", "In vdW-DF-cx it is a metal, whose electrons carry and scatter heat, so Slack's estimate is left out."]}, "run_times": {"this_calculation": ["The learned potential PET-OMat, finite-difference Hessian to precondition DFT's relaxation, 2 runs (6 atoms): 8 to 9 s each on 4 vCPUs (Intel Xeon).", "VASP, vdW-DF-cx relaxation in a fixed cell for the elastic constants, 2 runs (6 atoms, 10×10×10 k-mesh, 2 steps): 7.0 to 8.4 min each on 16 vCPUs (AMD EPYC).", "Together these used 4.1 vCPU-hours."]}}